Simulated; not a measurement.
{"formula": "LaGaSe2", "space_group": "Pm", "property": "band gap under pressure", "method": {"name": "r²SCAN+rVV10, from cells of slightly less and more volume with the shape and atoms relaxed, at 0 K", "program": "dft", "known_error": "In our tests of r²SCAN on nine mostly stiff crystals without moments, the gap's dE/d ln V was on average 1.0 eV from the measured one and its dE/dP 7 meV per GPa, though a soft crystal's error per GPa can be many times that."}, "caution": "Some of these results are doubtful; see the notes after them.", "values": {"gap_slope_with_pressure_meV_per_GPa": -17.7, "gap_slope_with_log_volume_eV": 1.15, "least_direct_gap_slope_with_log_volume_eV": 0.51, "hydrostatic_bulk_modulus_GPa": 64.8}, "structure": {"cell": {"a": 4.212, "b": 4.24, "c": 5.866, "beta": 110.11}, "sites": [["La", "1a", 0, 0, 0], ["Ga", "1b", 0.3267, 0.5, 0.4151], ["Se", "1a", 0.7149, 0, 0.4231], ["Se", "1b", 0.4369, 0.5, 0.8574]], "relaxed_in": "r²SCAN+rVV10", "starting_structure": "a calculated one from the Alexandria database"}, "ground_state": {"method": "r²SCAN+rVV10", "program": "dft", "energy_above_hull_meV_per_atom": 28, "band_gap_eV": 0.75, "magnetic_order": "none"}, "notes_on_the_results": {"notes": ["With 2% less and more volume (steps of 0.02 in ln V), and the shape and atoms relaxed, the pressure changes by +1.35 and −1.24 GPa, which is a bulk modulus of 64.8 GPa. Each 1% of volume changes a by 0.37%, b by 0.36% and c by 0.25%, and the angles too.", "The r²SCAN+rVV10 gap changes by −23 meV when squeezed and by +23 meV when stretched, so dE/d ln V is 1.15 eV and dE/dP is −17.7 meV per GPa.", "The least direct gap changes by −11 meV when squeezed and by +9 meV when stretched, so its dE/d ln V is 0.51 eV and its dE/dP is −7.9 meV per GPa.", "A slope of under 1 eV in the volume is within the method's error, so even its sign is unsure.", "The remaining notes are on the crystal's structure and ground state.", "At its size, the gap in r²SCAN+rVV10 is typically 20 to 40% too narrow, by our tests, and can be under half the real one."]}, "run_times": {"this_property": ["r²SCAN+rVV10 relaxation in a fixed cell, 5 runs (4 atoms, 400 k-points): from 30 s (3 steps) to 1.7 min (5 steps) on 4 vCPUs (Intel Xeon), summing to 4.2 min.", "r²SCAN+rVV10 relaxation in a fixed cell, 2 runs (4 atoms, 400 k-points): 9 s (3 steps) and 10 s (1 step) on 16 vCPUs (AMD EPYC).", "r²SCAN+rVV10 single point with band energies, 3 runs (4 atoms): from 10 s (216 k-points, bands at 102 k-points) to 15 s (240 k-points, bands at 102 k-points) on 4 vCPUs, summing to 35 s.", "Together these used 24 vCPU-minutes."]}}